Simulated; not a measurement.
{"formula": "CeU4CN4", "space_group": "R-3m", "property": "electric field gradients and quadrupole couplings", "method": {"name": "r²SCAN", "program": "dft", "known_error": "In our tests on 74 crystals, none a known magnet or with a U, 83 quadrupole couplings lay typically 10% from the measured ones, but small ones can be far off, and in four salts with nearly degenerate d orbitals Fe's Mössbauer splittings were mostly 1.6 to 3 times too large."}, "notes": ["The gradients are for atoms at rest. Vzz is the tensor's principal value of largest size. A coupling is the size of eQVzz/h, for the isotope's tabulated quadrupole moment Q (Stone, IAEA, INDC(NDS)-0833, 2021). A site's number counts its element's sites in the structure's order.", "Spin–orbit coupling is left out, which can move the gradients at and beside Ce and U. In our tests it moved some heavy elements' by next to nothing, and Bi's in Bi₂Se₃ by over half.", "The gradients are those of the magnetic state, whose order, uneven filling of the orbitals or slight distortion can give a site a gradient or an asymmetry that the structure's symmetry forbids. Where it makes a site's atoms differ, the largest is given. An NQR line leaves out the hyperfine field of that order, which would split it.", "The remaining notes are on the crystal's structure and ground state.", "r²SCAN leaves the 4f electron of trivalent Ce at the Fermi level, which can make an insulator a metal. A partly filled 4f shell has several states in r²SCAN, and a calculation can end in one that is up to 0.1 eV per atom above the lowest.", "A partly filled 5f shell has several states in r²SCAN, and a calculation can end in one that is up to 0.1 eV per atom above the lowest, with another gap and another ranking of the magnetic orders. In our tests, r²SCAN's volumes for metals with moments on uranium ran from 4% too small to 7% too large.", "DFT can miss strong correlation in the 5f bands of uranium, so the real states at the Fermi level may be quite different.", "r²SCAN can give a metal moments that are too large, or that the real one lacks, and can choose the wrong order."], "caution": "Some of these results are doubtful; see the notes after them.", "values": {"sites": {"Ce": {"Vzz_1e21_V_per_m2": null}, "U1": {"Vzz_1e21_V_per_m2": null}, "U2": {"Vzz_1e21_V_per_m2": null}, "C": {"Vzz_1e21_V_per_m2": -0.56, "asymmetry": 0.0}, "N1": {"Vzz_1e21_V_per_m2": -0.48, "asymmetry": 0.0, "Vzz_axis": "along c", "isotope": "14N", "quadrupole_coupling_size_MHz": 0.236, "highest_NQR_line_MHz": 0.177}, "N2": {"Vzz_1e21_V_per_m2": -0.13, "asymmetry": 0.0, "Vzz_axis": "along c", "isotope": "14N", "quadrupole_coupling_size_MHz": 0.066, "highest_NQR_line_MHz": 0.049}}}, "structure": {"cell": {"a": 3.472, "c": 43.811}, "sites": [["Ce", "3a", 0, 0, 0], ["U", "6c", 0, 0, 0.2005], ["U", "6c", 0, 0, 0.4003], ["C", "3b", 0, 0, 0.5], ["N", "6c", 0, 0, 0.0991], ["N", "6c", 0, 0, 0.2972]], "relaxed_in": "r²SCAN", "starting_structure": "a calculated one, made by putting other elements into a structure from the Materials Project or the Crystallography Open Database and relaxing it with the learned potential PET-OMat"}, "ground_state": {"method": "r²SCAN", "program": "dft", "energy_above_hull_meV_per_atom": 17, "magnetic_order": "antiferromagnetic"}, "notes_on_the_results": {"notes": ["In 10²¹ V/m², Vzz comes out as −7.35 (asymmetry 0.00) at Ce, +4.25 (asymmetry 0.00) at U1 and +14.3 (asymmetry 0.00) at U2. That isn't given as a value, since the f shell may be partly filled, and this calculation can't be relied on for which of its orbitals are filled.", "By Löwdin's projections, N1's p orbital along the axis of Vzz holds 1.33 electrons, and the two across it 1.31 each on average; N2's p orbital along the axis of Vzz holds 1.33 electrons, and the two across it 1.33 each on average. These counts move charge from anions to cations, so they compare only between sites with like neighbours, and to about 0.03 electron. In our tests an imbalance of under 0.2 electron followed the gradient poorly.", "At C, a coarser mesh of k-points may change the gradient by up to a quarter, or by 0.04 × 10²¹ V/m² where it is small.", "The remaining notes are on the crystal's structure and ground state.", "The ground state's moments on uranium are the spins alone, without the orbital moments that spin–orbit coupling brings. The real moments on uranium, and their order, may be quite different, and in many such metals they vanish."]}, "run_times": {"this_property": ["r²SCAN single point with electric field gradients, 2 runs (20 atoms, spin-polarised): 3.1 min (400 k-points) and 20 min (784 k-points) on 16 vCPUs (Intel Xeon).", "r²SCAN single point (20 atoms, 392 k-points, spin-polarised): 1.9 min on 16 vCPUs (AMD EPYC).", "Together these used 6.7 vCPU-hours."]}}